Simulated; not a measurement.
{"formula": "MnRh6Al5", "space_group": "Cmmm", "property": "electric field gradients and quadrupole couplings", "method": {"name": "r²SCAN", "program": "dft", "known_error": "In our tests on 74 crystals, none a known magnet or with a U, 83 quadrupole couplings lay typically 10% from the measured ones, but small ones can be far off, and in four salts with nearly degenerate d orbitals Fe's Mössbauer splittings were mostly 1.6 to 3 times too large."}, "notes": ["The gradients are for atoms at rest. Vzz is the tensor's principal value of largest size. A coupling is the size of eQVzz/h, for the isotope's tabulated quadrupole moment Q (Stone, IAEA, INDC(NDS)-0833, 2021). A site's number counts its element's sites in the structure's order.", "The gradients are those of the magnetic state, whose order, uneven filling of the orbitals or slight distortion can give a site a gradient or an asymmetry that the structure's symmetry forbids. Where it makes a site's atoms differ, the largest is given. An NQR line leaves out the hyperfine field of that order, which would split it.", "The remaining notes are on the crystal's structure and ground state.", "r²SCAN can give a metal moments that are too large, or that the real one lacks, and can choose the wrong order."], "caution": "Some of these results are doubtful; see the notes after them.", "values": {"sites": {"Mn": {"Vzz_1e21_V_per_m2": -0.34, "asymmetry": 0.29, "isotope": "55Mn", "quadrupole_coupling_size_MHz": 2.73, "highest_NQR_line_MHz": 0.806}, "Rh1": {"Vzz_1e21_V_per_m2": 2.0, "asymmetry": 0.19}, "Rh2": {"Vzz_1e21_V_per_m2": -1.13, "asymmetry": 0.6}, "Al1": {"Vzz_1e21_V_per_m2": 0.7, "asymmetry": 0.58, "Vzz_axis": "along b", "isotope": "27Al", "quadrupole_coupling_size_MHz": 2.49, "highest_NQR_line_MHz": 0.705}, "Al2": {"Vzz_1e21_V_per_m2": 0.28, "asymmetry": 0.11, "Vzz_axis": "along c", "isotope": "27Al", "quadrupole_coupling_size_MHz": 0.984, "highest_NQR_line_MHz": 0.294}, "Al3": {"Vzz_1e21_V_per_m2": -0.23, "asymmetry": 0.86, "Vzz_axis": "along b", "isotope": "27Al", "quadrupole_coupling_size_MHz": 0.806, "highest_NQR_line_MHz": 0.218}}}, "structure": {"cell": {"a": 4.224, "b": 12.67, "c": 5.981}, "sites": [["Mn", "2a", 0, 0, 0], ["Rh", "4l", 0, 0.5, 0.2559], ["Rh", "8n", 0, 0.169, 0.2519], ["Al", "2d", 0, 0, 0.5], ["Al", "4i", 0, 0.3356, 0], ["Al", "4j", 0, 0.3336, 0.5]], "relaxed_in": "r²SCAN", "starting_structure": "a calculated one from the Alexandria database"}, "ground_state": {"method": "r²SCAN", "program": "dft", "energy_above_hull_meV_per_atom": 0, "magnetic_order": "ferromagnetic"}, "notes_on_the_results": {"notes": ["By Löwdin's projections, Al1's p orbital along the axis of Vzz holds 0.70 electrons, and the two across it 0.78 each on average; Al2's p orbital along the axis of Vzz holds 0.70 electrons, and the two across it 0.77 each on average; Al3's p orbital along the axis of Vzz holds 0.74 electrons, and the two across it 0.73 each on average. These counts move charge from anions to cations, so they compare only between sites with like neighbours, and to about 0.03 electron. In our tests an imbalance of under 0.2 electron followed the gradient poorly.", "At Mn, Rh1 and Rh2, a coarser mesh of k-points may change the gradient by up to a quarter, or by 0.04 × 10²¹ V/m² where it is small.", "Where the asymmetry is near 1, Vzz's sign and axis say little."]}, "run_times": {"this_property": ["r²SCAN single point with electric field gradients, 2 runs (12 atoms, spin-polarised): 30 s (540 k-points) and 52 s (1,152 k-points) on 16 vCPUs (AMD EPYC).", "r²SCAN single point (12 atoms, 640 k-points, spin-polarised): 34 s on 16 vCPUs (AMD EPYC).", "Together these used 31 vCPU-minutes."]}}